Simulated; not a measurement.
{"formula": "Cs2AgSe6", "space_group": "P-1", "property": "relaxed structure and formation energy", "method": {"name": "r²SCAN+rVV10", "program": "dft"}, "notes": ["The hull is built from a list of measured and predicted phases of these elements, in the same method. Most of those were relaxed by a learned potential and then loosely by DFT, which in a few left the potential's cell as it was.", "In our tests the cohesive energies of 22 transition metals missed by 0.4 eV per atom on average, and a compound carries its elements' errors in proportion.", "The states at the Fermi level are averaged over about 0.1 eV.", "A label such as Se1 counts that element's sites, in the structure's order.", "The formation energy is relative to bcc Cs, fcc Ag and trigonal Se.", "Our list of phases has no other structure of this formula, so none was compared."], "values": {"formation_energy_eV_per_atom": -0.568, "energy_above_hull_meV_per_atom": 41, "cohesive_energy_eV_per_atom": 2.89, "band_gap_eV": 0.0, "states_at_fermi_level_per_eV_per_atom": 0.21, "unenhanced_sommerfeld_coefficient_mJ_per_K2_per_mol_of_atoms": 0.5, "density_g_per_cm3": 4.74, "volume_Å3_per_atom": 32.99, "magnetic_order": "none", "dimensions_of_bonding": 3, "is_polar": false, "nearest_neighbours_Å": {"Se–Se": 2.36, "Ag–Se": 2.59, "Cs–Se": 3.59}, "neighbours": {"Cs": "9 Se at 3.59 to 3.85 Å [2 more Se at 4.42 to 4.45 Å]", "Ag": "4 Se (2 at 2.59 and 2 at 2.68 Å) [AgSe₄ square, angles 72 to 108°]", "Se1": "1 Se at 2.36 Å, 1 Ag at 2.59 Å (Se–Se–Ag 101°) and 3 Cs (1 at 3.65, 1 at 3.74 and 1 at 3.85 Å)", "Se2": "2 Se at 2.36 and 2.38 Å (109° apart) and 3 Cs (1 at 3.59, 1 at 3.77 and 1 at 3.79 Å)", "Se3": "1 Se at 2.38 Å, 1 Ag at 2.68 Å (Se–Se–Ag 134°) and 3 Cs (1 at 3.59, 1 at 3.63 and 1 at 3.64 Å)"}, "lowest_mixture_of_other_formulas": [{"formula": "Cs2Se5", "space_group": "P2_12_12_1", "share_of_atoms": 0.718, "formation_energy_eV_per_atom": -0.75, "structure_is_from": "the Materials Project"}, {"formula": "AgSe2", "space_group": "Pa-3", "share_of_atoms": 0.179, "formation_energy_eV_per_atom": -0.088, "structure_is_by_analogy": true}, {"formula": "CsAg3Se2", "space_group": "C2/m", "share_of_atoms": 0.103, "formation_energy_eV_per_atom": -0.534, "structure_is_from": "the Materials Project"}], "energy_above_that_mixture_meV_per_atom": 41}, "structure": {"cell": {"a": 6.697, "b": 6.817, "c": 7.256, "alpha": 83.91, "beta": 83.22, "gamma": 64.74}, "sites": [["Cs", "2i", 0.3382, 0.2895, 0.6528], ["Ag", "1a", 0, 0, 0], ["Se", "2i", 0.1024, 0.1269, 0.2848], ["Se", "2i", 0.2388, 0.3781, 0.1405], ["Se", "2i", 0.3788, 0.7512, 0.8119]], "relaxed_in": "r²SCAN+rVV10", "before_relaxation": {"source": "a calculated one from the Alexandria database", "space_group": "P-1", "cell": {"a": 6.797, "b": 7.354, "c": 7.509, "alpha": 89.21, "beta": 84.25, "gamma": 64.94}, "sites": [["Cs", "2i", 0.3466, 0.2851, 0.6774], ["Ag", "1a", 0, 0, 0], ["Se", "2i", 0.1019, 0.1309, 0.2841], ["Se", "2i", 0.2501, 0.3552, 0.1695], ["Se", "2i", 0.3673, 0.7639, 0.7906]]}}, "notes_on_the_results": {"notes": ["DFT reaches this structure both by itself and after a learned potential has taken the relaxation's first steps. No distortion of lower symmetry was looked for, except any that an order of spins or orbitals brings, so the crystal may be unstable against one.", "No lower state came from starting with parallel spins. The first, coarse run had moments, which died in the relaxation."], "on_the_method": {"known_error": "On compounds with a large volume per atom in our tests, it missed measured formation enthalpies by 0.06 eV per atom and volumes by 1.7% on average. Its competing phases and elements may have used any of our builds. Put on one zero, their energies agreed within 0.13 meV per atom in nine of ten, but about one magnetic run in fifty ended in another state."}}, "run_times": {"relaxation_and_ground_state": ["The learned potential PET-MAD, first guess at the structure, which DFT may not use (9 atoms): 12 s on 4 vCPUs (Intel Xeon).", "r²SCAN+rVV10 single point, 6 runs (9 atoms): from 5 s (120 k-points, light settings) to 35 s (336 k-points) on 16 vCPUs, summing to 1.8 min.", "r²SCAN+rVV10 relaxation, 4 runs (9 atoms): from 5 s (48 k-points, 2 steps) to 52 s (144 k-points, spin-polarised, 11 steps) on 16 vCPUs (AMD EPYC), summing to 1.9 min.", "r²SCAN+rVV10 single point with band energies (9 atoms, 168 k-points, bands at 427 k-points): 44 s on 16 vCPUs (Intel Xeon).", "Together these used 73 vCPU-minutes."]}}